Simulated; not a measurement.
{"material": "amorphous SiO₂/largely crystalline HfO₂ with an oxide layer of 75% Y and 25% Ga", "family": "dipole layers between amorphous silica and largely crystalline hafnia", "design": {"dopant": "Ga", "codopant": "Y", "share": 75}, "added_cations_1e14_per_cm2": {"Ga": 1.81, "Y": 5.44}, "method": "Learned potentials made this structure. NEP89 quenched the two films, and PET-MAD relaxed them, and then, with every mass set to 25 u, melted the middle of the stack at 5000 K, held it at 3200 K for 4.5 ps, cooled it to 1400 K in 9 ps and then to 100 K, and relaxed it. r²SCAN at 500 eV (PAW, Γ point, dipole correction) then relaxed it for up to 12 steps, towards 0.12 eV/Å. Atoms tagged 0 stayed where the potentials put them, and those tagged 2 moved as one body. The undoped stacks' and crystalline oxides' values were calculated beforehand in the DFT code, with the same PAW files. A threshold shift is the vacuum step of a blank, which is the same stack with a layer of HfO₂, less this stack's.", "check_against_measurements": "This method missed its check: for six elements, differences between mean shifts were 0.32 V off, where 0.25 was allowed and predicting no change gives 0.44. That supports a large change's direction, and not its size. The other quantities are unchecked. No measured shift was compared for Ga. Measured with Y alone, in other stacks: −0.14 V for 0.1 nm of its oxide, and −0.22 V for 0.7 nm (Zheng et al., IEEE Transactions on Electron Devices, 2022).", "limits": "There is no silicon channel, gate metal or fixed charge, and the layer was put at the interface by hand. The potentials have no explicit long-range electrostatics. PET-MAD's energies favour large dipoles more than r²SCAN's do, so it probably exaggerates differences between layers. The slab's free faces can set its gap. The melt's height is fixed by an assumed volume for each oxide, which the added thickness mostly repeats.", "note": "This is one small glass. Its step scatters from glass to glass by 0.6 to 1.2 V, depending on the layer, so only the mean of many is a prediction. A state's shares are as the DFT code divides it among the atoms, and another division would give other shares.", "zero_of_the_shifts": "The blank only adds HfO₂ to HfO₂, which should shift nothing, yet its vacuum step lies 0.26 ± 0.05 V from that of the stack with no layer, for an unknown cause. So the zero of these shifts is unsure by about that much, and those from the blank were mostly more negative than the measured ones. This layer's mean shift is negative from the blank and positive from the stack with no layer, so the calculation doesn't show which way it moves a threshold.", "threshold_shift_of_all_cells_V": {"mean": -0.229, "standard_error": 0.067, "cells": 128, "mean_from_the_stack_with_no_layer": 0.036}, "r2SCAN": {"vacuum_step_hafnia_less_silica_eV": -3.18, "slab_gap_eV": 2.583, "highest_filled_state_shares": {"O": 0.95, "Si": 0.04, "Hf": 0.0, "Y": 0.01, "Ga": 0.0}, "lowest_empty_state_shares": {"O": 0.4, "Si": 0.0, "Hf": 0.6, "Y": 0.0, "Ga": 0.0}, "threshold_shift_V": 1.389, "largest_force_left_eV_per_angstrom": 0.279, "dopants": {"Ga": {"effective_coordination_number": 3.43, "oxygen_bond_angstrom": 1.796, "share_of_its_oxygens_on_Si": 0.43, "share_of_its_oxygens_on_Hf": 0.57}, "Y": {"effective_coordination_number": 5.41, "oxygen_bond_angstrom": 2.271, "share_of_its_oxygens_on_Si": 0.39, "share_of_its_oxygens_on_Hf": 0.68}}, "Si_O_Si_bridges": 42, "oxygens_on_one_Si": 13, "O_O_bonds": 0}, "structure_from_the_learned_potentials": {"cell_angstrom": [10.5, 10.5, 29.0], "elements": "O O Si O Si O Si O O O O Si O Si O O Si O O O O O O Si O O O O Si O O O Si Si Si O O Si O O Si O Si O O Si Si O O Si O Si Si O Si Si O O O O O O O O O O O Si O O Si Si Hf O O Hf O Hf Hf O O O O O O Hf O Hf O O O O O Hf Hf O Hf Hf O O Hf Hf O O Hf Hf Hf O O Hf O Hf O O O O O O Hf Hf O O O Hf O Hf O O O O O O O O O O O O Hf O O O Hf Hf O Y O Y Ga Y O O O O Y O O O O Y Y O O Ga", "tags": "11100011000100101010111111001111011110100100110001010000101110011011010122222211221222221121222212211121121121211122221212121121112111112112112111111111111111111111", "positions_angstrom": [[6.48, 0.744, 11.821], [1.502, 4.18, 8.716], [9.083, 5.919, 15.533], [10.055, 2.446, 8.983], [4.059, 4.326, 6.033], [10.076, 6.903, 7.825], [0.473, 7.386, 11.379], [0.062, 0.508, 13.326], [9.13, 8.247, 5.946], [6.52, 6.773, 7.788], [8.006, 0.011, 5.878], [5.386, 7.976, 11.523], [5.602, 4.932, 5.967], [1.937, 6.441, 5.725], [1.015, 7.626, 9.844], [5.473, 0.71, 6.616], [3.086, 5.865, 11.642], [7.048, 4.171, 8.02], [4.337, 6.83, 11.974], [9.766, 10.467, 7.731], [8.711, 0.642, 10.275], [5.596, 8.063, 9.924], [4.716, 9.354, 12.029], [3.12, 1.254, 9.504], [4.947, 4.24, 9.586], [9.596, 6.518, 11.37], [3.003, 5.303, 5.187], [2.064, 6.485, 7.351], [9.579, 1.801, 13.729], [2.964, 5.577, 10.1], [3.057, 2.807, 10.028], [4.601, 4.265, 16.523], [3.913, 1.186, 6.46], [8.655, 6.079, 10.114], [6.52, 4.106, 9.586], [3.907, 1.249, 12.535], [1.627, 6.488, 12.179], [9.46, 9.825, 6.241], [9.513, 4.951, 9.352], [7.665, 1.368, 8.073], [1.809, 9.397, 5.983], [8.202, 7.544, 9.526], [6.841, 5.403, 6.965], [6.835, 9.361, 7.992], [6.835, 7.782, 12.211], [0.194, 3.828, 9.556], [6.793, 7.977, 8.847], [0.389, 10.054, 5.457], [3.007, 0.001, 5.75], [4.931, 0.377, 11.56], [3.948, 2.685, 5.741], [3.204, 4.261, 9.111], [1.074, 7.456, 8.186], [0.328, 6.162, 5.42], [9.141, 1.09, 8.747], [9.542, 6.713, 6.298], [8.597, 2.091, 12.466], [3.537, 4.511, 7.514], [4.548, 0.618, 10.018], [0.218, 2.948, 13.782], [7.112, 2.797, 10.35], [3.166, 1.264, 7.905], [1.465, 8.93, 7.546], [0.538, 3.629, 11.128], [2.947, 6.032, 15.016], [2.218, 7.992, 5.221], [0.163, 8.625, 12.379], [7.733, 1.579, 11.199], [8.254, 5.712, 6.185], [1.916, 0.6, 10.334], [6.946, 0.243, 7.122], [0.125, 9.421, 13.825], [9.855, 8.778, 23.375], [2.851, 2.281, 21.807], [8.1, 4.685, 23.802], [8.103, 0.87, 22.287], [9.849, 2.283, 21.804], [4.602, 0.87, 22.29], [4.654, 5.324, 18.33], [8.027, 1.056, 20.205], [2.851, 7.528, 21.79], [1.103, 9.922, 23.807], [6.075, 1.708, 17.724], [8.106, 9.927, 23.808], [9.853, 5.001, 21.988], [6.353, 8.779, 23.379], [6.351, 10.255, 21.998], [1.104, 6.116, 22.27], [8.11, 6.415, 20.169], [3.246, 4.61, 12.678], [4.599, 9.926, 23.813], [0.824, 3.368, 19.586], [9.858, 7.529, 21.787], [2.853, 3.534, 23.388], [6.352, 3.537, 23.383], [8.1, 2.241, 23.759], [2.709, 2.22, 19.779], [9.851, 3.535, 23.386], [9.854, 10.255, 21.992], [4.801, 8.908, 19.449], [3.094, 2.815, 16.652], [4.439, 4.808, 14.442], [4.604, 2.239, 23.764], [4.586, 1.389, 20.06], [9.971, 7.56, 19.577], [1.103, 0.87, 22.286], [9.737, 1.963, 19.548], [6.723, 9.594, 16.82], [1.102, 7.48, 23.746], [2.971, 7.791, 19.616], [1.103, 4.679, 23.804], [1.253, 4.939, 18.463], [2.578, 1.254, 17.986], [0.039, 8.557, 17.603], [6.353, 5.002, 21.982], [8.105, 7.486, 23.741], [6.348, 2.281, 21.803], [2.854, 4.999, 21.99], [6.479, 2.275, 19.571], [8.103, 6.119, 22.268], [8.397, 4.552, 16.155], [4.604, 4.683, 23.804], [2.798, 6.385, 18.044], [2.852, 8.777, 23.378], [1.129, 0.914, 20.139], [8.587, 9.022, 16.712], [1.098, 2.236, 23.76], [6.038, 4.18, 19.17], [4.481, 6.37, 20.134], [3.241, 3.806, 18.702], [6.355, 7.532, 21.789], [2.785, 9.015, 17.745], [1.437, 3.886, 16.739], [9.356, 9.183, 14.849], [6.162, 6.648, 18.096], [8.699, 1.592, 15.051], [4.606, 7.485, 23.741], [1.454, 9.096, 14.673], [6.506, 7.847, 19.663], [2.852, 10.253, 21.994], [1.262, 6.312, 20.138], [8.331, 7.068, 16.418], [4.603, 6.118, 22.269], [1.156, 10.154, 18.372], [5.694, 2.987, 14.369], [1.653, 2.03, 11.891], [8.895, 5.968, 13.923], [4.846, 10.335, 17.552], [4.332, 1.782, 14.204], [1.829, 7.605, 16.108], [2.958, 3.106, 14.643], [1.161, 8.825, 19.888], [10.02, 5.925, 18.355], [0.209, 6.092, 15.617], [7.944, 5.239, 18.265], [9.983, 0.706, 18.028], [4.047, 1.028, 15.831], [6.042, 5.82, 14.246], [8.254, 8.634, 18.968], [1.256, 4.786, 14.1], [7.177, 2.673, 15.955], [7.235, 5.343, 10.495], [8.363, 3.139, 18.731], [7.34, 6.459, 13.231]]}, "structure_after_r2SCAN": {"cell_angstrom": [10.5, 10.5, 29.0], "elements": "O O Si O Si O Si O O O O Si O Si O O Si O O O O O O Si O O O O Si O O O Si Si Si O O Si O O Si O Si O O Si Si O O Si O Si Si O Si Si O O O O O O O O O O O Si O O Si Si Hf O O Hf O Hf Hf O O O O O O Hf O Hf O O O O O Hf Hf O Hf Hf O O Hf Hf O O Hf Hf Hf O O Hf O Hf O O O O O O Hf Hf O O O Hf O Hf O O O O O O O O O O O O Hf O O O Hf Hf O Y O Y Ga Y O O O O Y O O O O Y Y O O Ga", "tags": "11100011000100101010111111001111011110100100110001010000101110011011010122222211221222221121222212211121121121211122221212121121112111112112112111111111111111111111", "positions_angstrom": [[6.517, 0.695, 11.816], [1.543, 4.151, 8.732], [9.487, 6.212, 15.506], [10.055, 2.446, 8.983], [4.059, 4.326, 6.033], [10.076, 6.903, 7.825], [0.503, 7.423, 11.376], [0.205, 0.607, 13.254], [9.13, 8.247, 5.946], [6.52, 6.773, 7.788], [8.006, 0.011, 5.878], [5.447, 7.924, 11.526], [5.602, 4.932, 5.967], [1.937, 6.441, 5.725], [1.013, 7.642, 9.838], [5.473, 0.71, 6.616], [3.108, 5.876, 11.567], [7.048, 4.171, 8.02], [4.484, 6.681, 12.042], [9.766, 10.467, 7.731], [8.712, 0.631, 10.268], [5.592, 7.996, 9.927], [4.71, 9.282, 11.991], [3.172, 1.25, 9.495], [4.976, 4.287, 9.606], [9.598, 6.573, 11.371], [3.003, 5.303, 5.187], [2.064, 6.485, 7.351], [9.7, 1.878, 13.661], [3.012, 5.659, 10.018], [3.15, 2.812, 10.02], [5.105, 4.309, 16.188], [3.913, 1.186, 6.46], [8.69, 6.096, 10.085], [6.545, 4.118, 9.589], [3.98, 1.181, 12.452], [1.712, 6.564, 12.139], [9.46, 9.825, 6.241], [9.562, 4.967, 9.354], [7.665, 1.368, 8.073], [1.809, 9.397, 5.983], [8.208, 7.559, 9.522], [6.841, 5.403, 6.965], [6.835, 9.361, 7.992], [6.906, 7.898, 12.201], [0.22, 3.817, 9.549], [6.793, 7.977, 8.847], [0.389, 10.054, 5.457], [3.007, 0.001, 5.75], [4.979, 0.294, 11.487], [3.948, 2.685, 5.741], [3.236, 4.274, 9.098], [1.074, 7.456, 8.186], [0.328, 6.162, 5.42], [9.141, 1.09, 8.747], [9.542, 6.713, 6.298], [8.66, 2.106, 12.431], [3.537, 4.511, 7.514], [4.603, 0.566, 9.954], [0.333, 3.027, 13.744], [7.102, 2.799, 10.376], [3.166, 1.264, 7.905], [1.465, 8.93, 7.546], [0.583, 3.644, 11.111], [3.334, 6.055, 14.832], [2.218, 7.992, 5.221], [0.219, 8.679, 12.364], [7.756, 1.578, 11.192], [8.254, 5.712, 6.185], [1.987, 0.63, 10.368], [6.946, 0.243, 7.122], [0.33, 9.536, 13.76], [10.4, 8.805, 23.106], [3.396, 2.308, 21.537], [8.645, 4.712, 23.532], [8.648, 0.898, 22.017], [10.394, 2.31, 21.534], [5.147, 0.898, 22.02], [5.158, 5.417, 18.03], [8.575, 1.066, 19.946], [3.396, 7.556, 21.52], [1.648, 9.95, 23.538], [6.74, 1.755, 17.467], [8.651, 9.954, 23.538], [10.398, 5.029, 21.718], [6.898, 8.807, 23.11], [6.896, 10.283, 21.728], [1.649, 6.144, 22.0], [8.622, 6.569, 19.9], [3.25, 4.555, 12.514], [5.144, 9.954, 23.543], [1.376, 3.378, 19.315], [10.403, 7.556, 21.518], [3.398, 3.561, 23.118], [6.897, 3.565, 23.114], [8.646, 2.268, 23.489], [3.221, 2.292, 19.509], [10.396, 3.562, 23.116], [10.399, 10.283, 21.722], [5.256, 8.938, 19.366], [3.612, 2.887, 16.407], [4.766, 4.945, 14.026], [5.149, 2.266, 23.494], [5.128, 1.402, 19.705], [10.552, 7.566, 19.375], [1.648, 0.897, 22.016], [10.27, 1.966, 19.314], [7.189, 9.396, 17.471], [1.648, 7.508, 23.476], [3.528, 7.8, 19.394], [1.648, 4.706, 23.534], [1.774, 4.995, 18.212], [3.088, 1.308, 17.728], [0.612, 8.578, 17.401], [6.898, 5.03, 21.712], [8.65, 7.514, 23.471], [6.893, 2.309, 21.533], [3.4, 5.026, 21.72], [7.064, 2.344, 19.295], [8.648, 6.147, 21.998], [8.757, 4.796, 15.97], [5.149, 4.71, 23.534], [3.295, 6.451, 17.755], [3.397, 8.805, 23.108], [1.664, 0.945, 19.874], [9.173, 9.304, 16.842], [1.643, 2.263, 23.491], [6.528, 4.2, 18.802], [4.891, 6.28, 19.871], [3.761, 3.862, 18.42], [6.9, 7.559, 21.519], [3.346, 9.106, 17.503], [1.897, 3.938, 16.489], [9.653, 9.388, 14.905], [6.652, 6.731, 17.903], [8.81, 1.731, 14.994], [5.151, 7.513, 23.471], [1.724, 9.218, 14.505], [7.137, 8.12, 19.255], [3.398, 10.281, 21.724], [1.828, 6.321, 19.903], [8.882, 7.308, 16.55], [5.148, 6.145, 21.999], [1.71, 10.158, 18.151], [5.946, 3.168, 13.856], [1.793, 2.131, 11.868], [9.249, 6.479, 13.936], [5.299, 10.498, 17.565], [4.687, 1.856, 13.936], [2.302, 7.693, 15.849], [3.274, 3.077, 14.458], [1.741, 8.862, 19.675], [10.54, 5.903, 18.192], [0.632, 6.213, 15.542], [8.431, 5.302, 18.122], [10.438, 0.634, 17.774], [4.776, 1.249, 15.666], [6.447, 5.85, 14.149], [9.058, 8.872, 19.022], [1.548, 4.712, 14.182], [7.286, 3.024, 15.619], [7.284, 5.348, 10.486], [8.933, 3.264, 18.73], [7.683, 6.66, 13.148]]}, "run_times": ["melt and quench of 2 cells with the learned potential PET-MAD, 64 runs (164 atoms): 2,831 to 5,038 s each on 4 vCPUs (AMD EPYC, Intel Xeon).", "r²SCAN relaxation, 128 runs (164 atoms): 103 to 878 s each on 16 vCPUs (AMD EPYC, Intel Xeon).", "HSE06 single point, 4 runs (164 atoms): 434 to 702 s each on 16 vCPUs (AMD EPYC, Intel Xeon)."]}